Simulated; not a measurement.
{"formula": "BaEuMgBi2", "space_group": "Cmc2_1", "property": "band gap", "method": {"name": "HSE06, without phonons or spin–orbit coupling", "program": "our DFT code", "known_error": "In our tests on three rock-salt chalcogenides of divalent europium, HSE06's gap was 1 to 1.5 eV narrower than the measured one, and we have no test on its other compounds."}, "notes": ["The least direct gap is taken within one spin.", "With divalent europium this gap depends on the code: VASP's is usually about 0.3 eV narrower than our DFT code's.", "Spin–orbit coupling, which is left out, may narrow or close this gap.", "In our tests on 266 insulators with bismuth, it took 0.45 eV off the gap in the median, and up to 1.7.", "HSE06 with spin–orbit coupling isn't set up here for magnets.", "Coordinates of k are in the reciprocal axes of the conventional cell.", "The remaining notes are on the crystal's structure and ground state.", "r²SCAN can make the volume of a compound of divalent Eu 5% too small."], "caution": "The crystal's structure or ground state is in some doubt; see the notes after the results.", "structure": {"cell": {"a": 4.94, "b": 18.925, "c": 7.629}, "sites": [["Ba", "4a", 0, 0.1997, 0], ["Eu", "4a", 0, 0.019, 0.2898], ["Mg", "4a", 0, 0.4069, 0.1203], ["Bi", "4a", 0, 0.1654, 0.5249], ["Bi", "4a", 0, 0.4384, 0.5093]], "relaxed_in": "r²SCAN+rVV10", "starting_structure": "a guess, made by putting other elements into another crystal's structure, and relaxing or resizing it with learned potentials"}, "values": {"band_gap_eV": 0.29, "gap_type": "indirect", "valence_top_at": "Γ", "conduction_bottom_at": "zone-boundary point k = (0, 1, 0)", "least_direct_gap_eV": 0.53, "least_direct_gap_at": "zone-boundary point k = (0, 1, 0)", "band_gap_with_spin_orbit_eV": null}, "ground_state": {"method": "r²SCAN+rVV10", "program": "our DFT code", "energy_above_hull_meV_per_atom": 0, "band_gap_eV": 0.0, "band_gap_with_spin_orbit_eV": 0.0, "magnetic_order": "ferromagnetic", "kind_of_order_is_decided_in_this_method": false}, "notes_on_the_results": {"notes": ["Both edges belong to the majority spin.", "The remaining notes are on the crystal's structure and ground state.", "The magnetic order is undecided, since the lowest states are too close to rank with confidence.", "r²SCAN puts europium's filled 4f states too high, which often closes a gap, and then makes its magnetic order unreliable. In that functional the crystal's electrons nearly fill whole bands, so the real one may well be a semiconductor.", "Spin–orbit coupling takes the ground state's density of states at the Fermi level from 0.07 to 0.29 per eV per atom.", "r²SCAN+rVV10 can choose the wrong magnetic order in a metal."]}, "run_times": {"this_property": ["Our DFT code, HSE06 single point with band energies, 2 runs (10 atoms, 48 k-points, spin-polarised): 93 s (bands at 3 k-points) and 1.9 min (bands at 4 k-points) on 16 vCPUs (Intel Xeon).", "Our DFT code, HSE06 single point with band energies (10 atoms, 48 k-points, bands at 3 k-points, spin-polarised): 66 s on 32 vCPUs (Intel Xeon).", "Our DFT code, PBEsol+U single point, 2 runs (10 atoms, 6 k-points, spin-polarised): 11 to 19 s each on 4 vCPUs (Intel Xeon).", "Our DFT code, PBEsol+U search for the lowest filling of the orbitals (10 atoms, 6 k-points, spin-polarised, light settings): 48 s on 4 vCPUs (Intel Xeon).", "Together these used 95 vCPU-minutes."]}}